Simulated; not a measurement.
{"series": "insertion in a surface bond, as the face changes (reaction: GaH(g) + H* → GaH₂*; crystal: GaN; cover of the other sites: H)", "what_changes": "the face", "about": "These values are gathered from the members' own records, and the series may have further members that aren't given here. A pair of members is compared in the methods that have both. The methods disagree on it if two put it in opposite orders, each by more than any stated margin, and it's otherwise too close to tell if one is within that margin. Signs are counted likewise. A percentage is null where the mean size is within the margin. Agreement between methods doesn't show that they're right.", "quantities": [{"quantity": "the adsorption energy, in eV", "methods_and_checks": ["Plane-wave PAW DFT on slabs in the DFT code, with no zero-point terms. A learned potential proposed the structures, r²SCAN+rVV10 converged them, and any other method is a single point on those. This sort of step hasn't been checked against measurements. Where 17 of our saddles' energies from the gas were set against experiments, mostly for small molecules on silicon and metals, r²SCAN+rVV10 was off by 0.38 eV on average (70% of their mean size), and too low in 16. On the same structures the error was 0.30 eV (55%) in rev-vdW-DF2, 0.28 eV (51%) in RPBE. RPBE has no dispersion term, so can put a state that dispersion binds, as it does a large adsorbed molecule, far too high. The methods' agreement is therefore also counted without it."], "members": [{"member": "(000-1), at a surface N atom, with one top atom in four uncovered", "r²SCAN+rVV10": -1.58, "HSE06-D3(BJ)": -1.64, "rev-vdW-DF2": -1.33, "RPBE": -0.81, "ωB97M-V": -1.44}, {"member": "(0001), at a surface Ga atom, with one top atom in four uncovered", "r²SCAN+rVV10": -2.6, "HSE06-D3(BJ)": -2.69, "rev-vdW-DF2": -2.4, "RPBE": -1.9, "ωB97M-V": -2.32}], "agreement": {"margin": 0.03, "all methods but RPBE": {"on_each_member's_sign": {"agree": 2, "disagree": 0}, "on_each_pair's_order": {"agree": 1, "disagree": 0}}, "all methods": {"on_each_member's_sign": {"agree": 2, "disagree": 0}, "on_each_pair's_order": {"agree": 1, "disagree": 0}}, "HSE06-D3(BJ) against r²SCAN+rVV10": {"on_each_member's_sign": {"agree": 2, "disagree": 0}, "on_each_pair's_order": {"agree": 1, "disagree": 0}, "mean_difference": -0.075, "mean_absolute_difference_as_percent_of_the_mean_size": 3.6, "mean_absolute_difference_in_changes_between_members_as_percent_of_their_mean_size": 2.9}, "rev-vdW-DF2 against r²SCAN+rVV10": {"on_each_member's_sign": {"agree": 2, "disagree": 0}, "on_each_pair's_order": {"agree": 1, "disagree": 0}, "mean_difference": 0.225, "mean_absolute_difference_as_percent_of_the_mean_size": 10.8, "mean_absolute_difference_in_changes_between_members_as_percent_of_their_mean_size": 4.9}, "ωB97M-V against r²SCAN+rVV10": {"on_each_member's_sign": {"agree": 2, "disagree": 0}, "on_each_pair's_order": {"agree": 1, "disagree": 0}, "mean_difference": 0.21, "mean_absolute_difference_as_percent_of_the_mean_size": 10.0, "mean_absolute_difference_in_changes_between_members_as_percent_of_their_mean_size": 13.7}, "RPBE against r²SCAN+rVV10": {"on_each_member's_sign": {"agree": 2, "disagree": 0}, "on_each_pair's_order": {"agree": 1, "disagree": 0}, "mean_difference": 0.735, "mean_absolute_difference_as_percent_of_the_mean_size": 35.2, "mean_absolute_difference_in_changes_between_members_as_percent_of_their_mean_size": 6.9}}}, {"quantity": "the reaction energy, in eV", "methods_and_checks": ["Plane-wave PAW DFT on slabs in the DFT code, with no zero-point terms. A learned potential proposed the structures, r²SCAN+rVV10 converged them, and any other method is a single point on those. This sort of step hasn't been checked against measurements. Where 17 of our saddles' energies from the gas were set against experiments, mostly for small molecules on silicon and metals, r²SCAN+rVV10 was off by 0.38 eV on average (70% of their mean size), and too low in 16. On the same structures the error was 0.30 eV (55%) in rev-vdW-DF2, 0.28 eV (51%) in RPBE. RPBE has no dispersion term, so can put a state that dispersion binds, as it does a large adsorbed molecule, far too high. The methods' agreement is therefore also counted without it."], "members": [{"member": "(000-1), at a surface N atom, with one top atom in four uncovered", "r²SCAN+rVV10": -1.79, "HSE06-D3(BJ)": -1.71, "rev-vdW-DF2": -1.36, "RPBE": -0.87, "ωB97M-V": -1.5}, {"member": "(0001), at a surface Ga atom, with one top atom in four uncovered", "r²SCAN+rVV10": -2.52, "HSE06-D3(BJ)": -2.5, "rev-vdW-DF2": -2.09, "RPBE": -1.63, "ωB97M-V": -2.16}], "agreement": {"margin": 0.03, "all methods but RPBE": {"on_each_member's_sign": {"agree": 2, "disagree": 0}, "on_each_pair's_order": {"agree": 1, "disagree": 0}}, "all methods": {"on_each_member's_sign": {"agree": 2, "disagree": 0}, "on_each_pair's_order": {"agree": 1, "disagree": 0}}, "HSE06-D3(BJ) against r²SCAN+rVV10": {"on_each_member's_sign": {"agree": 2, "disagree": 0}, "on_each_pair's_order": {"agree": 1, "disagree": 0}, "mean_difference": 0.05, "mean_absolute_difference_as_percent_of_the_mean_size": 2.3, "mean_absolute_difference_in_changes_between_members_as_percent_of_their_mean_size": 8.2}, "rev-vdW-DF2 against r²SCAN+rVV10": {"on_each_member's_sign": {"agree": 2, "disagree": 0}, "on_each_pair's_order": {"agree": 1, "disagree": 0}, "mean_difference": 0.43, "mean_absolute_difference_as_percent_of_the_mean_size": 20.0, "mean_absolute_difference_in_changes_between_members_as_percent_of_their_mean_size": 0.0}, "ωB97M-V against r²SCAN+rVV10": {"on_each_member's_sign": {"agree": 2, "disagree": 0}, "on_each_pair's_order": {"agree": 1, "disagree": 0}, "mean_difference": 0.325, "mean_absolute_difference_as_percent_of_the_mean_size": 15.1, "mean_absolute_difference_in_changes_between_members_as_percent_of_their_mean_size": 9.6}, "RPBE against r²SCAN+rVV10": {"on_each_member's_sign": {"agree": 2, "disagree": 0}, "on_each_pair's_order": {"agree": 1, "disagree": 0}, "mean_difference": 0.905, "mean_absolute_difference_as_percent_of_the_mean_size": 42.0, "mean_absolute_difference_in_changes_between_members_as_percent_of_their_mean_size": 4.1}}}]}